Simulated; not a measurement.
{"formula": "La6Co2Zn", "space_group": "Immm", "property": "orbital make-up of the electronic states", "method": {"name": "r²SCAN, with Löwdin's projections of the states", "program": "our DFT code", "known_error": "In our tests on 61 crystals, our DFT code and VASP agreed within 0.05 eV on a centre and 1 point on a share nine times in ten, but another choice of orbitals often changes a share by 10 to 60% of itself, and typically moves a centre by 0.1 eV, or by 0.3 for an early metal's d and 0.7 for a metal's p."}, "notes": ["Our DFT code projects the states on free atoms' orbitals, made orthogonal by Löwdin's method, and our own script averages over energy, so counts and shares are approximate.", "A shell's centre is the mean energy of the middle 80% of its filled states, over all its element's atoms, and its marks are the means around their 10% and 90% points. Its count includes its share of the bonds, so a formally empty shell has one too.", "In our tests against measurement (in arXiv:1505.05245 and arXiv:2007.11150), r²SCAN put the d states of Zn and Cd 1.6 to 3.2 eV too high.", "Energies are from the Fermi level, and states are counted down to −12 eV, or −17 for La 5d and Zn 3d. A shell may have gaps between its marks, so its centre is a mean and needn't be a level. Weight in a distant band can pull a mark far out, and the centre too.", "Densities of states are of both spins, and are converged to about 5%, except beside narrow peaks and in dips. Those at the Fermi level are averaged over about 0.1 eV, so beside a steep edge they take in its tail.", "The rest of the states lies in shells that aren't named, such as most elements' outer s, or in no orbital, as between the atoms. Most metals' empty p shells aren't projected on, so their neighbours' counts and shares take in part of that weight.", "The d shell of La is wide enough to take in part of the neighbours' states, so its weight in the filled states and at the Fermi level can be too high.", "The f shell of La is empty in the free atom, so its count is mixed in from other states, and its weight in the filled states and at the Fermi level depends much on the projection.", "The remaining notes are on the crystal's structure and ground state.", "r²SCAN puts the magnetic metals Cr, Fe and Co too low in energy beside many of their compounds, so one that has been made can seem unstable, most of all where that element is among its competing phases."], "caution": "The crystal's structure or ground state is in some doubt; see the notes after the results.", "structure": {"cell": {"a": 9.417, "b": 10.206, "c": 10.456}, "sites": [["La", "8l", 0, 0.2981, 0.2156], ["La", "8m", 0.19, 0, 0.167], ["La", "8n", 0.3033, 0.3292, 0], ["Co", "4g", 0, 0.1904, 0], ["Co", "4i", 0, 0, 0.352], ["Zn", "2b", 0, 0.5, 0.5], ["Zn", "2d", 0.5, 0, 0.5]], "relaxed_in": "r²SCAN", "starting_structure": "a calculated one from the Alexandria database"}, "values": {"filled_shells": {"La 5d": {"electrons_per_atom": 2.4, "centre_eV": -1.44, "lower_mark_eV": -3.1, "upper_mark_eV": -0.3}, "La 4f": {"electrons_per_atom": 0.2, "centre_eV": -1.22, "lower_mark_eV": -2.3, "upper_mark_eV": -0.2}, "Co 3d": {"electrons_per_atom": 7.9, "centre_eV": -1.64, "lower_mark_eV": -2.2, "upper_mark_eV": -0.8}, "Zn 3d": {"electrons_per_atom": 9.9, "centre_eV": -7.08, "lower_mark_eV": -7.3, "upper_mark_eV": -6.9}}, "states_at_the_fermi_level_per_eV_per_atom": 0.83, "mean_states_per_eV_per_atom_in_ranges_from_the_fermi_level": {"−1.5 to 0 eV": 1.2, "−0.3 to 0 eV": 0.82, "0 to 0.3 eV": 0.85, "0 to 1.5 eV": 1.27}, "shares_at_the_fermi_level_percent": {"La 5d": 63, "Co 3d": 12, "La 4f": 7, "the rest": 18}, "states_at_the_fermi_level_per_eV_per_atom_of_its_element": {"La 5d": 0.79, "La 4f": 0.083, "Co 3d": 0.45, "Zn 3d": 0.01}}, "ground_state": {"method": "r²SCAN", "program": "our DFT code", "energy_above_hull_meV_per_atom": 36, "magnetic_order": "antiferromagnetic", "kind_of_order_is_decided_in_this_method": false}, "notes_on_the_results": {"notes": ["Within 1.5 eV of the Fermi level the density of states, per eV and atom and averaged over about 0.1 eV, is highest (2.40) at the lower end of that range. Within 1.5 eV of the Fermi level it is lowest (0.78) at −0.20 eV.", "The remaining notes are on the crystal's structure and ground state.", "The magnetic order is undecided, since the lowest states are too close to rank with confidence. DFT often gives a metal weak moments that the real one lacks, so this one's may not be real."]}, "run_times": {"this_property": ["Our DFT code, r²SCAN single point with density of states (36 atoms, 4×4×4 k-mesh, 7×7×7 k-mesh for the density of states, spin-polarised): 22 min on 16 vCPUs (AMD EPYC)."]}}